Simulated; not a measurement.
{"formula": "K3VO(CO3)(O2)2", "space_group": "Cm", "property": "lattice thermal conductivity", "of": {"temperature_K": 300}, "method": {"name": "the phonons' Boltzmann equation with three-phonon, four-phonon and isotope scattering, and wave-like tunnelling between branches, on forces from r²SCAN", "program": "The DFT code, and phono3py 4.13, with our own scripts for the force constants, the four-phonon rates and the isotopes' scattering", "known_error": "In our test of r²SCAN near 300 K on 7 crystals with such strongly damped phonons, it was typically a factor of 1.4 from the measured value, and mostly too low. Our first tests had four-phonon rates from the quartic constants alone. With this record's method, on r²SCAN's or r²SCAN+rVV10's forces from the DFT code, 68 crystals' conductivities near 300 K lay a median of 12% above their measured values, and missed them by a factor of 1.3 on average. Most of those have no molecular ion."}, "notes": ["The conductivity is a mean over directions, for the perfect lattice as it is at 0 K, whether or not that survives to this temperature.", "The force constants were fitted to the forces in 142 randomly displaced supercells, with Born charges found by perturbation theory with r²SCAN.", "The strongest bonds set the cubic forces' share, which says little of a loosely held atom.", "The carriers' medians are weighted by the heat that each mode carries, and that of the free path needn't be the product of the other two. These medians follow whichever modes still carry the heat, so more scattering can raise them.", "Branches are counted from the lowest at each wavevector.", "The phonons' mesh has 630 wavevectors, and a listed mode's share of the heat is that of all its equivalent wavevectors together. The modes nearest Γ also stand for the longer waves that the mesh misses, so their shares, and those of the lowest frequencies, depend on the mesh.", "Tunnelling between branches is in the conductivity, and is left out of the shares of the heat and of the medians.", "An element's sites are numbered in the order in which the structure lists them.", "Wavevectors q are in the reciprocal axes of the conventional cell. After ≡ comes the shortest equivalent one.", "The remaining notes are on the crystal's structure and ground state.", "In a chromate or an alkali metal's vanadate, the gap in r²SCAN can be too wide, as four were by 15 to 23% in our tests."], "caution": "Some of these results are doubtful; see the notes after them.", "values": {"conductivity_W_per_m_K": 0.94, "conductivity_by_axis_W_per_m_K": {"a": 0.75, "b": 0.94, "c": 1.0}, "principal_conductivities_W_per_m_K": [0.74, 0.94, 1.1], "isotopically_pure_conductivity_W_per_m_K": 0.95, "conductivity_in_100_nm_grains_W_per_m_K": 0.82, "conductivity_by_axis_within_one_100_nm_grain_W_per_m_K": {"a": 0.67, "b": 0.8, "c": 0.88}, "frequency_below_which_heat_is_carried_in_100_nm_grains_cm-1": {"50%": 43, "90%": 111}, "percent_of_heat_by_the_lowest_three_branches_in_100_nm_grains": 82, "lattice_thermal_diffusivity_mm2_per_s": 0.46, "isochoric_heat_capacity_MJ_per_m3_K": 2.04, "heat_carriers": {"median_free_path_nm": null, "median_speed_km_per_s": 2.3, "median_lifetime_ps": null, "percent_of_heat_capacity_that_carries_half_the_heat": null}, "frequency_below_which_heat_is_carried_cm-1": {"50%": 42, "90%": 97}, "percent_of_heat_by_frequency_cm-1": {"0 to 20": 15, "20 to 40": 31, "40 to 60": 30, "60 to 80": 11, "80 to 100": 4, "100 to 120": 2, "120 to 140": 3, "over 140": 5}, "percent_of_heat_by_branch": {"1": 28, "2": 30, "3": 27, "4": 3, "5": 2, "6": 1, "7 to 39": 10}, "modes_that_carry_the_most_heat": [{"branch": 1, "at": "q = (1/7, 0, −1/9)", "equivalent_wavevectors": 2, "frequency_cm-1": 15, "speed_km_per_s": 2.3, "lifetime_ps": null, "percent_of_heat": null}, {"branch": 3, "at": "q = (1/7, 1/5, −1/9)", "equivalent_wavevectors": 4, "frequency_cm-1": 43, "speed_km_per_s": 4.1, "lifetime_ps": null, "percent_of_heat": null}, {"branch": 3, "at": "q = (1/7, 1/5, 0)", "equivalent_wavevectors": 4, "frequency_cm-1": 42, "speed_km_per_s": 4.3, "lifetime_ps": null, "percent_of_heat": null}, {"branch": 2, "at": "q = (0, 1/5, 0)", "equivalent_wavevectors": 2, "frequency_cm-1": 19, "speed_km_per_s": 2.6, "lifetime_ps": null, "percent_of_heat": null}, {"branch": 2, "at": "q = (0, 0, 1/9)", "equivalent_wavevectors": 2, "frequency_cm-1": 21, "speed_km_per_s": 2.7, "lifetime_ps": null, "percent_of_heat": null}, {"branch": 1, "at": "q = (0, 1/5, 0)", "equivalent_wavevectors": 2, "frequency_cm-1": 15, "speed_km_per_s": 2.0, "lifetime_ps": null, "percent_of_heat": null}, {"branch": 3, "at": "q = (1/7, 0, 0)", "equivalent_wavevectors": 2, "frequency_cm-1": 29, "speed_km_per_s": 4.5, "lifetime_ps": null, "percent_of_heat": null}, {"branch": 3, "at": "q = (0, 1/5, 1/9)", "equivalent_wavevectors": 4, "frequency_cm-1": 50, "speed_km_per_s": 4.4, "lifetime_ps": null, "percent_of_heat": null}], "heat_capacity_weighted_anharmonic_linewidth_percent_of_frequency": 4.8, "cubic_forces_at_classical_thermal_displacements_percent_of_harmonic": 16, "four_phonon_percent_of_heat_carrying_phonons_scattering": 15, "tunnelling_percent_of_conductivity": 23}, "structure": {"cell": {"a": 8.876, "b": 9.232, "c": 5.583, "beta": 122.79}, "sites": [["K", "2a", 0, 0, 0], ["K", "4b", 0.0341, 0.2831, 0.5446], ["V", "2a", 0.4019, 0, 0.9065], ["C", "2a", 0.7416, 0, 0.2595], ["O", "2a", 0.2971, 0, 0.5618], ["O", "2a", 0.6432, 0, 0.3637], ["O", "2a", 0.6518, 0, 0.9786], ["O", "2a", 0.9099, 0, 0.4076], ["O", "4b", 0.2888, 0.1395, -0.0028], ["O", "4b", 0.4258, 0.2073, 0.9705]], "relaxed_in": "r²SCAN", "starting_structure": "a measured one from the Crystallography Open Database"}, "ground_state": {"method": "r²SCAN", "program": "dft", "energy_above_hull_meV_per_atom": 56, "magnetic_order": "none"}, "notes_on_the_results": {"notes": ["The isotopes' scattering is by Tamura's formula, with each atom's density of modes from our own sum over 25,641 wavevectors, in place of phono3py's widths.", "The four-phonon rates are our own sum of the golden rule. Beside the quartic constants, their amplitude has the cubic ones in second order, which cancel much of the quartic term where stiff bonds swing.", "Resonances, which the three-phonon rates already count, are subtracted from the four-phonon ones, and a rate that then falls below zero is set to zero.", "The direction of the lowest principal value lies 2° from a.", "In a piezoelectric crystal single modes' lifetimes are sensitive to the dynamical quadrupoles, which are left out. So the listed modes have no lifetimes or shares of the heat, and only the speed is given for the carriers.", "The conductivity would be 15% higher without four-phonon scattering, and unchanged in the relaxation-time approximation.", "Our own correction for the longest sound waves, which phono3py's mesh samples poorly, gives 13% of the conductivity.", "The grains' walls are taken to scatter every phonon. The conductivity in grains includes 0.22 W/(m K) of tunnelling, which was calculated again with the walls' scattering added to the modes' widths. The values by axis within one grain include tunnelling.", "Tunnelling isn't calculated again for the mean values without four-phonon scattering and with one isotope of each element, but is held at 0.22 W/(m K).", "By the fitted force constants, the lowest optical mode at Γ is 71 cm⁻¹, with 57% of its kinetic energy on O (22% on O6 and 20% on O5) and 37% on K (37% on K2); and the lowest mode of the waves that double the cell, at the zone-boundary point q = (1, 0, 0) ≡ (0, 1, 0), is 46 cm⁻¹, moving the atoms mostly along a, with 44% of its kinetic energy on O (12% on O5 and 11% on O6), 34% on K (23% on K2 and 10% on K1) and 20% on V. A mode can be low because its atoms are heavy, so these shares needn't show which atom is held most loosely.", "At 300 K its phonons are strongly damped. Heat then also shifts their frequencies, which is left out, and can change the value by a third or more.", "A separate calculation of its harmonic spectrum, by frozen waves, found no imaginary mode at its own wavevectors."]}, "run_times": {"this_property": ["Drawing of randomly displaced supercells: 2 s on 4 vCPUs (AMD EPYC).", "r²SCAN single point, 96 runs: from 9 s (39 atoms, 4 k-points) to 27 s (65 atoms, 4 k-points) on 4 vCPUs (AMD EPYC), summing to 27 min.", "r²SCAN single point, 50 runs: from 6 s (65 atoms, 6 k-points) to 14 s (65 atoms, 2×2×2 k-mesh) on 16 vCPUs, summing to 8.3 min.", "r²SCAN DFPT permittivity and Born charges with their ground state (13 atoms, 75 k-points, further k-points of its own for the field's response): 13 s on 16 vCPUs (AMD EPYC).", "phono3py and our own script, phonon Boltzmann transport with three-phonon scattering and randomly sampled four-phonon processes, after a fit of force constants to given forces (13 atoms, 630 three-phonon q-points): 18 min on 16 vCPUs (AMD EPYC).", "Together these used 8.9 vCPU-hours."]}}